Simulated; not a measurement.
{"formula": "Ba2MnRuO6", "space_group": "C2/m", "property": "magnetic ground state among collinear orders", "method": {"name": "r²SCAN+U (U = 1.7 eV on Mn)", "program": "dft", "known_error": "On oxides and halides with a U in our tests, it told rightly whether a magnet has a net moment or is an antiferromagnet in 158 of 184, missed measured ordered moments by 0.3 μB on average, and gave an order to 10 of 11 that really have none. Its competing phases and elements may have used any of our builds. Put on one zero, their energies agreed within 0.13 meV per atom in nine of ten, but about one magnetic run in fifty ended in another state."}, "notes": ["The moments are spins alone, and a site's is that within a sphere whose radius is about 0.4 of its atom's shortest bond. That holds only a third to three quarters of a 4d or 5d ion's spin.", "A label such as Mn1 counts that element's sites, in the structure's order."], "caution": "Some of these results are doubtful; see the notes after them.", "structure": {"cell": {"a": 9.968, "b": 5.705, "c": 14.083, "beta": 92.29}, "sites": [["Ba", "4i", -0.0023, 0, 0.2495], ["Ba", "4i", 0.3301, 0, 0.0909], ["Ba", "4i", 0.3328, 0, 0.4069], ["Mn", "2a", 0, 0, 0], ["Mn", "4i", 0.336, 0, 0.6524], ["Ru", "2c", 0, 0, 0.5], ["Ru", "4i", 0.3353, 0, 0.8423], ["O", "4i", 0.1682, 0, 0.5802], ["O", "4i", 0.1844, 0, 0.9208], ["O", "4i", 0.4805, 0, 0.744], ["O", "8j", 0.0737, 0.2452, 0.0831], ["O", "8j", 0.0785, 0.2411, 0.4209], ["O", "8j", 0.2428, 0.2716, 0.2452]], "relaxed_in": "r²SCAN+U (U = 1.7 eV on Mn)", "starting_structure": "a calculated one from the Materials Project"}, "values": {"magnetic_order": "ferrimagnetic", "kind_of_order_is_decided_in_this_method": true, "net_moment_μB_per_formula_unit": 1.0, "magnetisation_T": 0.087, "site_moments_μB": {"Mn1": 3.29, "Mn2": 3.22, "Ru1": -1.42, "Ru2": -1.4, "O1": -0.09, "O2": -0.17, "O3": -0.09, "O4": -0.15, "O5": -0.11, "O6": -0.12}, "list_of_orders": [{"order": "the ground state's order (spins opposed in all of the Mn2–Ru2 pairs at 2.69 Å, all of the Mn2–Ru1 pairs at 3.91 Å, all of the Mn1–Ru2 pairs at 3.95 Å, all of the Mn2–Ru1 pairs at 3.99 Å and all of the Mn1–Ru2 pairs at 4.07 Å)", "energy_meV_per_magnetic_atom": -94}, {"order": "spins opposed in all of the Mn2–Ru2 pairs at 2.69 Å, none of the Mn2–Ru1 pairs at 3.91 Å, all of the Mn1–Ru2 pairs at 3.95 Å, all of the Mn2–Ru1 pairs at 3.99 Å and none of the Mn1–Ru2 pairs at 4.07 Å", "energy_meV_per_magnetic_atom": -88}, {"order": "spins opposed in all of the Mn2–Ru2 pairs at 2.69 Å, all of the Mn2–Ru1 pairs at 3.91 Å, half of the Mn1–Ru2 pairs at 3.95 Å, half of the Mn2–Ru1 pairs at 3.99 Å and none of the Mn1–Ru2 pairs at 4.07 Å", "energy_meV_per_magnetic_atom": -86}, {"order": "parallel spins", "energy_meV_per_magnetic_atom": 0}]}, "ground_state": {"method": "r²SCAN+U", "program": "dft", "energy_above_hull_meV_per_atom": 0}, "notes_on_the_results": {"notes": ["By their coarse meshes of k-points, the list's energies can be several meV off.", "Started from a learned potential's guess instead, DFT relaxes the crystal into another form, with space group Cm and 13.45 Å³ per atom, which is 5 meV per atom lower, and which the energy above the hull doesn't count. That form is ferrimagnetic, with moments of up to 4.01 μB within atomic spheres.", "Spins are opposed in all of the Mn2–Ru2 pairs at 2.67 Å. The pairs that O bridges at over 140° are Mn–O–Ru at 3.91 to 4.09 Å (174 to 177°), all opposed.", "This is the lowest state found from 37 collinear starts. The list's distances and energies, per Mn or Ru atom, are from rougher runs with fewer k-points, on the structure relaxed from parallel spins. With the two compared states relaxed and with the full k-points, this state lies 106 meV per Mn or Ru atom below parallel spins. The list leaves out further states, from −86 up.", "The electrons with a U may settle in several states, and this is the lowest that a search found in this cell.", "The crystal has moments on Ru, which has no U, and in our tests on such compounds the gap in r²SCAN+U was typically a third of HSE06's.", "The ground state leaves out spin–orbit coupling, which is strong on Ru, and can change or remove the moments, and with them the order and any gap."]}}